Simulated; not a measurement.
{"formula": "Y2HfS5", "space_group": "Pnma", "property": "relaxed structure and formation energy", "method": {"name": "r²SCAN", "program": "dft", "known_error": "On compounds other than oxides and halides in our tests, it missed measured formation enthalpies by 0.06 eV per atom and volumes by 1.6% on average. Its competing phases and elements may have used any of our builds. Put on one zero, their energies agreed within 0.13 meV per atom in nine of ten, but about one magnetic run in fifty ended in another state."}, "notes": ["A learned potential took the relaxation's first steps, and DFT finished it. No distortion of lower symmetry was looked for, except any that an order of spins or orbitals brings, so the crystal may be unstable against one.", "The values with spin–orbit coupling rest on a further run, with no atom moved. All the others leave it out.", "The hull is built from a list of measured and predicted phases of these elements, in the same method. Most of those were relaxed by a learned potential and then loosely by DFT, which in a few left the potential's cell as it was.", "In our tests the cohesive energies of 22 transition metals missed by 0.4 eV per atom on average, and a compound carries its elements' errors in proportion.", "A label such as S1 counts that element's sites, in the structure's order.", "The formation energy is relative to hcp Y (ferromagnetic in r²SCAN, unlike the real metal; the moments lower that metal by about 40 meV per Y atom), hcp Hf and orthorhombic S₈.", "Our list of phases has no other structure of this formula, so none was compared.", "The gap in r²SCAN is typically 20 to 30% too narrow, by our tests."], "structure": {"cell": {"a": 11.546, "b": 7.736, "c": 7.257}, "sites": [["Y", "8d", 0.1788, 0.0026, 0.0217], ["Hf", "4c", 0.4946, 0.25, 0.0749], ["S", "4c", 0.2069, 0.25, 0.3109], ["S", "4c", 0.3192, 0.25, 0.8326], ["S", "4c", 0.4965, 0.25, 0.4466], ["S", "8d", 0.0933, 0.0357, 0.6602]], "relaxed_in": "r²SCAN", "before_relaxation": {"source": "a measured one from the Crystallography Open Database", "space_group": "Pnma", "cell": {"a": 11.458, "b": 7.721, "c": 7.221}, "sites": [["Y", "8d", 0.1778, 0.0026, 0.0251], ["Hf", "4c", 0.494, 0.25, 0.0742], ["S", "4c", 0.2079, 0.25, 0.3125], ["S", "4c", 0.3178, 0.25, 0.8331], ["S", "4c", 0.4968, 0.25, 0.4478], ["S", "8d", 0.0919, 0.0367, 0.663]]}}, "values": {"formation_energy_eV_per_atom": -2.169, "energy_above_hull_meV_per_atom": 12, "cohesive_energy_eV_per_atom": 5.84, "band_gap_eV": 1.55, "gap_is_direct": true, "least_direct_gap_eV": 1.55, "density_g_per_cm3": 5.29, "volume_Å3_per_atom": 20.26, "magnetic_order": "none", "formation_energy_with_spin_orbit_eV_per_atom": -2.168, "band_gap_with_spin_orbit_eV": 1.53, "least_direct_gap_with_spin_orbit_eV": 1.53, "dimensions_of_bonding": 3, "is_polar": false, "nearest_neighbours_Å": {"Hf–S": 2.51, "Y–S": 2.81}, "neighbours": {"Y": "8 S at 2.81 to 2.99 Å", "Hf": "7 S at 2.51 to 2.70 Å", "S1": "1 Hf at 2.59 Å and 4 Y (2 at 2.81 and 2 at 2.86 Å)", "S2": "1 Hf at 2.68 Å and 4 Y (2 at 2.86 and 2 at 2.99 Å)", "S3": "1 Hf at 2.70 Å and 4 Y (2 at 2.85 and 2 at 2.87 Å)", "S4": "2 Hf at 2.51 and 2.64 Å and 2 Y at 2.81 and 2.83 Å"}, "shortest_distances_of_other_pairs_Å": {"Y–Y": 3.83}, "lowest_mixture_of_other_formulas": [{"formula": "Y2S3", "space_group": "Ia-3", "share_of_atoms": 0.625, "formation_energy_eV_per_atom": -2.408, "structure_is_by_analogy": true}, {"formula": "HfS2", "space_group": "P-3m1", "share_of_atoms": 0.375, "formation_energy_eV_per_atom": -1.804, "structure_is_from": "the Materials Project"}], "energy_above_that_mixture_meV_per_atom": 12}, "measured": ["Measured at an unlisted temperature: a = 11.458 Å, b = 7.721 Å and c = 7.221 Å (Jeitschko and Donohue, Acta Crystallographica B 31, 1890, 1975; COD 2106527). The relaxed volume is 1.5% larger. In the measured cell, the relaxed fractional coordinates put every atom within 0.03 Å of its measured place.", "Measured: volume 19.96 Å³/atom (diffraction)."], "notes_on_the_results": {"notes": ["Through its 8 S, Y shares faces with 4 Y, edges with 1 Y and 4 Hf, and corners with 6 Y and 2 Hf. Through its 7 S, Hf shares edges with 8 Y and 2 Hf, and corners with 4 Y.", "The Y₂S₃ in the mixture lies 9 meV per atom below a measured form, which is in space group P2_1/m (COD 4030479).", "The relaxed crystal is itself among the listed phases, one from the Materials Project, and the Materials Project or the COD lists a sample in its space group.", "No moments survive from a start with parallel spins.", "The band gap is direct, at Γ."]}, "run_times": {"relaxation_and_ground_state": ["The learned potential PET-MAD, first guess at the structure, which DFT may not use (32 atoms): 10 s on 4 vCPUs (AMD EPYC).", "r²SCAN single point, 2 runs (32 atoms): 13 s (18 k-points, spin-polarised) and 16 s (72 k-points) on 16 vCPUs (AMD EPYC).", "r²SCAN single point (32 atoms, 12 k-points): 16 s on 4 vCPUs (AMD EPYC).", "r²SCAN relaxation (32 atoms, 18 k-points, 5 steps): 15 s on 16 vCPUs (AMD EPYC).", "r²SCAN single point with band energies (32 atoms, 18 k-points, bands at 54 k-points): 19 s on 16 vCPUs (AMD EPYC).", "r²SCAN single point with band energies (32 atoms, 18 k-points, bands at 4 k-points): 26 s on 4 vCPUs (AMD EPYC).", "r²SCAN+SOC single point with band energies (32 atoms, 12 k-points, bands at 12 k-points): 38 s on 16 vCPUs (AMD EPYC).", "Together these used 30 vCPU-minutes."]}}